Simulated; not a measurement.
{"material": "Rh₂Si on InP(001)", "family": "semiconductors under one contact", "design": {"semiconductor": "InP", "face": "(001)", "contact": "Rh2Si"}, "name": "Rh₂Si on InP(001)", "semiconductor": "InP", "semiconductor_face": "(001)", "contact": "Rh2Si", "contact_structure": "Co₂Si type", "contact_space_group": "Pnma", "spin": "none, so any magnetic order is left out", "terminating_element": null, "segregated_element": null, "method": "Periodic cells of alternating semiconductor and contact, each with two interfaces and its own orientation of the contact, which takes the strain. The learned potential PET-MAD chose each cell's endings and arrangement. Our DFT code then relaxed all but the semiconductor's middle in r²SCAN (PAW, 480 eV). A barrier joins r²SCAN's Fermi level to the bulk's HSE06 band edges through the electrostatic potential in that middle, with spin–orbit coupling in the valence edge. It and the interface energy are means of the cell's two interfaces. The interface energy is against the bulk semiconductor and the strained contact, whose strain energy is the learned potential's, at the chemical potentials given, which are in the middle of any range that is left free, and against the pure element for any added atoms. That with no reservoir has each cell at the potentials that favour it least, of those that the two crystals allow. A relaxation has settled once its forces are under 0.12 eV/Å and the next step promises under 0.03 eV, or once they are under 0.35 eV/Å and two steps have gained under 0.03 eV.", "check_against_measurements": {"summary": "The calculated electron barriers were compared with 84 published values, for cleanly laid metals and a few silicides on 16 semiconductors, and their difference between two semiconductors under one contact was 0.42 eV off (root mean square), or 0.38 eV without two partly finished cases. Diamond, SiC, GaN and ZnO were then set aside, as their barriers had been 0.6 to 1.2 eV off in separate checks of changing the contact, and on the other eleven it was 0.30 eV off, against 0.58 eV for predicting none, with barriers that were 0.16 eV too low on average, and nearly 0.4 eV on ZnS, ZnTe and CdTe. The difference between two contacts on one III–V crystal was worse than predicting none, and so was that between two nitrides or other such compounds on Si or Ge. On Ge, counting a later comparison, six of the seven contacts that were calculated under 0.35 eV measure 0.49 to 0.60. The ordered alloys, InAs, GaSb, AlSb, AlP, BP, BAs, BeTe, CdSe, the polar faces of CdS, compound contacts on any of these but Si and Ge, hole barriers, interface energies and the effect of changing the face are unchecked.", "properties": {"electron barrier": {"bar": "missed, with an error in a change of 0.42 eV, against a bar of 0.40 and 1.50 for predicting no change, once two partly finished cases are counted", "least_change_taken_as_resolved": "0.45 eV"}}, "failed": {"a barrier's change between two contacts on one III–V crystal": "an error in a change of 0.22 eV, against a bar of 0.40 and 0.17 for predicting no change", "a barrier's change between two nitrides or other such compounds on Si or Ge": "an error in a change of 0.36 eV, against a bar of 0.40 and 0.26 for predicting no change"}}, "notes": ["every interface is clean and at 0 K; the search lets the outer 3 to 4 Å of each crystal mix, which for a reactive metal can take up most or all of the contact, as that may be only 11 Å thick", "the search is short and can miss the lowest arrangement, and the barriers have no image lowering or band bending", "the k-mesh is shifted to leave out the zone's centre, so states at a band's very edge aren't sampled; a negative barrier means that the Fermi level lies in the band, and its size is rough", "VASP supplied the band edges' small steps from the k-mesh to the true extrema, and the spin–orbit shift"], "caution": "Some of these results are doubtful; see the notes after them.", "electron_barrier_eV": 0.44, "hole_barrier_eV": 0.9, "hse06_band_gap_eV": 1.34, "interface_energy_J_per_m2": 0.66, "interface_energy_with_no_reservoir_J_per_m2": 1.19, "values_are": "means over the cells", "cells_without_a_result": 0, "barrier_standard_error_eV": 0.14, "barrier_standard_error_is": "from the 0.14 eV by which such a contact's cells usually scatter", "chemical_potentials_against_the_elements_eV": {"In": -0.38, "P": -0.38, "Rh": -0.56, "Si": -1.12}, "cells": [{"contact_face": "(001)", "contact_strains_percent": [2.6, -4.8], "area_angstrom2": 104.6, "formula": "In48P56Rh97Si45", "electron_barrier_eV": 0.44, "hole_barrier_eV": 0.9, "interface_energy_J_per_m2": 0.66, "k_mesh": [4, 2, 1], "largest_force_eV_per_angstrom": 0.058, "relaxation_settled": true, "thickest_mixed_layer_angstrom": 2.0, "contact_atoms": 142, "contact_atoms_over_3.6_angstrom_from_the_semiconductors": 89, "structure_from_the_learned_potential": {"lattice_angstrom": [[4.174, 8.349, 0.0], [-8.349, 8.349, 0.0], [0.192, 4.06, 42.913]], "species": ["Rh", "Rh", "Rh", "Rh", "Si", "Rh", "Si", "Si", "Si", "Si", "Rh", "Rh", "Rh", "Si", "Rh", "Rh", "Rh", "P", "Si", "Si", "Rh", "Si", "Si", "Rh", "Rh", "Rh", "P", "Rh", "P", "P", "P", "Rh", "Rh", "Rh", "Rh", "Rh", "Rh", "P", "In", "In", "In", "In", "In", "In", "P", "P", "P", "P", "P", "P", "In", "In", "In", "In", "In", "In", "P", "P", "P", "P", "P", "P", "In", "In", "In", "In", "In", "In", "P", "P", "P", "P", "P", "P", "In", "In", "In", "In", "In", "In", "P", "P", "P", "P", "P", "P", "In", "In", "In", "In", "In", "In", "P", "P", "P", "P", "P", "P", "In", "In", "In", "In", "In", "In", "P", "P", "P", "P", "P", "P", "In", "In", "In", "In", "In", "In", "P", "P", "P", "P", "P", "P", "In", "In", "In", "In", "In", "In", "P", "P", "P", "Rh", "P", "P", "Rh", "Rh", "Rh", "P", "Rh", "P", "Rh", "Rh", "Rh", "Rh", "Rh", "P", "Rh", "Si", "Si", "Si", "Si", "Si", "Rh", "Rh", "Rh", "Rh", "Rh", "Rh", "Rh", "Rh", "Rh", "Si", "Si", "Si", "Si", "Si", "Rh", "Rh", "Rh", "Rh", "Rh", "Rh", "Rh", "Rh", "Rh", "Rh", "Si", "Si", "Si", "Si", "Si", "Rh", "Rh", "Rh", "Rh", "Rh", "Rh", "Rh", "Rh", "Rh", "Rh", "Si", "Si", "Si", "Si", "Si", "Rh", "Rh", "Rh", "Rh", "Rh", "Rh", "Rh", "Rh", "Rh", "Rh", "Si", "Si", "Si", "Si", "Si", "Rh", "Rh", "Rh", "Rh", "Rh", "Rh", "Rh", "Rh", "Rh", "Rh", "Si", "Si", "Si", "Si", "Si", "Rh", "Rh", "Rh", "Rh", "Rh", "Rh", "Rh", "Rh", "Rh", "Rh", "Si", "Si", "Si", "Si", "Si", "Rh", "Rh", "Rh", "Rh", "Rh"], "cartesian_positions_angstrom": [[-4.715, 10.57, -15.968], [-7.935, 8.584, -15.856], [-2.058, 5.439, -15.587], [-1.484, 12.27, -15.989], [-6.049, 12.925, -15.756], [1.103, 6.734, -15.612], [-2.602, 14.807, -15.75], [-0.335, 10.105, -15.759], [-3.391, 8.228, -15.668], [-1.117, 3.168, -15.542], [1.883, 9.432, -15.385], [-3.949, 13.081, -14.721], [-4.65, 6.184, -14.806], [-5.058, 15.271, -14.603], [-7.144, 11.055, -14.593], [-2.23, 10.224, -14.312], [-5.667, 8.722, -14.109], [-0.444, 6.334, -14.019], [-2.416, 4.395, -13.527], [-4.755, 10.922, -13.662], [-2.493, 7.422, -13.606], [-7.865, 8.88, -13.54], [-1.352, 12.494, -13.647], [1.946, 5.178, -13.358], [-1.202, 2.395, -13.092], [-2.656, 14.776, -12.912], [1.456, 9.001, -13.265], [3.102, 7.659, -12.376], [-4.733, 7.393, -12.537], [0.859, 3.272, -12.342], [-1.658, 9.203, -12.424], [-3.193, 12.057, -12.273], [0.053, 10.663, -12.465], [-4.045, 5.308, -12.177], [-0.603, 5.026, -12.13], [-0.001, 7.698, -12.185], [-3.909, 9.418, -12.057], [-4.544, 13.79, -11.92], [-5.848, 10.475, -10.512], [1.781, 10.611, -10.462], [-2.265, 6.285, -10.329], [-1.811, 14.538, -10.294], [1.486, 6.16, -10.404], [-2.202, 10.526, -10.148], [-6.277, 8.378, -8.961], [2.064, 8.386, -9.064], [-6.257, 12.497, -8.899], [-2.035, 4.178, -8.816], [-2.052, 12.574, -8.701], [-2.101, 8.351, -8.802], [-0.045, 0.004, -7.507], [0.048, 4.104, -7.362], [0.053, 8.322, -7.419], [0.082, 12.513, -7.294], [-4.235, 8.375, -7.386], [-4.228, 12.589, -7.347], [-0.001, 2.026, -5.91], [0.016, 6.234, -5.924], [0.009, 10.391, -5.898], [-4.174, 6.289, -5.893], [-4.186, 10.464, -5.909], [-4.184, 14.676, -5.913], [-6.262, 6.262, -4.428], [-6.262, 10.436, -4.428], [2.087, 6.262, -4.428], [-2.087, 2.087, -4.428], [-2.087, 6.262, -4.428], [-2.087, 10.436, -4.428], [-6.262, 8.349, -2.952], [2.087, 4.174, -2.952], [2.087, 8.349, -2.952], [-2.087, 4.174, -2.952], [-2.087, 8.349, -2.952], [-2.087, 12.524, -2.952], [0.0, 12.524, -1.476], [-4.174, 8.349, -1.476], [-4.174, 12.524, -1.476], [0.0, 0.0, -1.476], [0.0, 4.174, -1.476], [0.0, 8.349, -1.476], [-4.174, 6.262, 0.0], [-4.174, 10.436, 0.0], [-4.174, 14.611, 0.0], [0.0, 2.087, 0.0], [0.0, 6.262, 0.0], [0.0, 10.436, 0.0], [-2.087, 2.087, 1.476], [-2.087, 6.262, 1.476], [-2.087, 10.436, 1.476], [-2.087, 14.611, 1.476], [-6.262, 10.436, 1.476], [2.087, 6.262, 1.476], [-2.087, 4.174, 2.952], [-2.087, 8.349, 2.952], [-2.087, 12.524, 2.952], [-6.262, 8.349, 2.952], [2.087, 4.174, 2.952], [2.087, 8.349, 2.952], [0.0, 0.0, 4.428], [0.0, 4.174, 4.428], [0.0, 8.349, 4.428], [-4.174, 4.174, 4.428], [-4.174, 8.349, 4.428], [-4.174, 12.524, 4.428], [0.004, 2.079, 5.899], [0.036, 6.27, 5.901], [0.022, 10.436, 5.92], [-4.227, 6.274, 5.913], [-4.195, 10.424, 5.929], [-4.173, 14.606, 5.894], [-2.142, 14.674, 7.425], [-6.298, 10.365, 7.415], [2.128, 6.206, 7.401], [-2.061, 2.104, 7.408], [-2.095, 6.326, 7.292], [-2.078, 10.4, 7.366], [-1.991, 4.298, 8.781], [-2.224, 12.52, 8.801], [2.251, 8.32, 8.821], [1.986, 4.1, 8.88], [-2.031, 8.32, 8.889], [-6.227, 8.347, 9.02], [-4.19, 4.203, 10.001], [0.157, 8.061, 10.25], [-4.276, 12.136, 10.355], [-4.039, 8.548, 10.49], [0.004, 0.248, 10.569], [0.013, 4.498, 10.529], [0.698, 10.467, 11.352], [-5.274, 14.211, 11.775], [-1.315, 2.377, 11.847], [-4.339, 10.322, 12.362], [-6.563, 10.657, 12.424], [-1.515, 6.821, 12.43], [0.874, 6.459, 12.438], [-6.166, 8.182, 12.472], [-2.948, 13.695, 12.528], [-2.476, 11.47, 12.648], [-0.342, 12.146, 12.636], [-4.987, 6.168, 12.745], [-0.453, 9.062, 12.849], [-1.395, 4.578, 12.902], [3.594, 7.652, 13.036], [-3.324, 7.916, 13.214], [-5.779, 12.673, 13.424], [1.57, 8.443, 13.768], [-1.173, 1.882, 14.091], [-2.953, 3.32, 14.427], [0.45, 4.823, 14.404], [-4.144, 14.261, 14.489], [-2.045, 9.556, 14.551], [-5.51, 7.979, 14.645], [-6.598, 10.192, 14.613], [-0.932, 7.051, 14.644], [-4.075, 5.524, 14.728], [-3.248, 11.991, 14.728], [1.895, 6.563, 15.191], [-0.729, 11.221, 15.563], [-7.58, 7.816, 15.715], [-4.053, 9.45, 15.673], [-1.501, 4.545, 15.762], [-5.137, 11.496, 16.091], [-1.772, 13.279, 16.16], [-2.608, 6.611, 16.245], [0.737, 8.325, 16.257], [-0.088, 1.616, 16.205], [-4.244, 13.747, 16.73], [1.737, 10.426, 16.636], [-5.014, 7.111, 16.756], [1.027, 3.882, 16.545], [-1.575, 8.809, 16.737], [2.88, 7.959, 17.564], [-3.714, 4.644, 17.523], [-6.254, 9.611, 17.502], [-0.245, 6.358, 17.479], [-2.877, 11.28, 17.476], [1.984, 5.78, 18.077], [-0.568, 10.881, 18.084], [-7.27, 7.46, 18.104], [-1.377, 4.206, 18.129], [-3.916, 9.181, 18.14], [0.482, 8.791, 18.568], [-2.019, 13.693, 18.494], [-0.356, 2.077, 18.47], [-2.806, 7.067, 18.521], [-5.325, 11.978, 18.503], [-4.462, 14.422, 19.485], [-2.799, 2.822, 19.466], [-5.3, 7.769, 19.473], [0.567, 4.447, 19.442], [-1.974, 9.51, 19.487], [2.45, 9.037, 19.833], [-4.229, 5.66, 19.829], [-6.754, 10.649, 19.817], [-0.883, 7.366, 19.857], [-3.396, 12.299, 19.831], [1.424, 6.856, 20.374], [-1.074, 11.896, 20.415], [-7.768, 8.518, 20.357], [-1.891, 5.211, 20.393], [-4.43, 10.18, 20.424], [0.167, 9.394, 21.322], [-2.333, 14.385, 21.292], [-0.663, 2.683, 21.274], [-3.153, 7.739, 21.306], [-5.692, 12.7, 21.299], [-4.684, 14.836, 21.845], [-2.976, 3.187, 21.843], [-5.455, 8.163, 21.873], [0.326, 4.833, 21.823], [-2.133, 9.86, 21.884], [2.614, 8.6, 22.191], [-4.021, 5.322, 22.207], [-6.537, 10.275, 22.185], [-0.722, 6.95, 22.23], [-3.201, 11.964, 22.206], [1.693, 6.195, 23.202], [-0.729, 11.291, 23.192], [-7.444, 7.898, 23.157], [-1.606, 4.546, 23.2], [-4.074, 9.59, 23.244], [0.677, 8.312, 23.581], [-1.805, 13.38, 23.537], [-0.163, 1.663, 23.489], [-2.635, 6.671, 23.619], [-5.159, 11.689, 23.548], [-4.17, 13.818, 24.07], [1.696, 10.454, 24.159], [-4.962, 7.155, 24.11], [0.856, 3.768, 24.14], [-1.593, 8.854, 24.122], [2.926, 7.933, 24.909], [-3.694, 4.527, 25.192], [-6.21, 9.683, 24.912], [-0.426, 6.159, 25.131], [-2.724, 11.28, 25.088], [1.943, 5.745, 25.537], [-0.455, 10.677, 25.487], [-7.278, 7.546, 25.485], [-1.382, 3.98, 25.508], [-3.897, 9.328, 25.676], [0.47, 8.544, 26.032], [-2.074, 13.819, 25.893], [-0.334, 1.923, 25.96], [-2.882, 7.258, 25.94], [-5.218, 12.051, 25.975]]}, "structure_relaxed_in_r2scan": {"lattice_angstrom": [[4.174, 8.349, 0.0], [-8.349, 8.349, 0.0], [0.185, 4.053, 42.959]], "species": ["Rh", "Rh", "Rh", "Rh", "Si", "Rh", "Si", "Si", "Si", "Si", "Rh", "Rh", "Rh", "Si", "Rh", "Rh", "Rh", "P", "Si", "Si", "Rh", "Si", "Si", "Rh", "Rh", "Rh", "P", "Rh", "P", "P", "P", "Rh", "Rh", "Rh", "Rh", "Rh", "Rh", "P", "In", "In", "In", "In", "In", "In", "P", "P", "P", "P", "P", "P", "In", "In", "In", "In", "In", "In", "P", "P", "P", "P", "P", "P", "In", "In", "In", "In", "In", "In", "P", "P", "P", "P", "P", "P", "In", "In", "In", "In", "In", "In", "P", "P", "P", "P", "P", "P", "In", "In", "In", "In", "In", "In", "P", "P", "P", "P", "P", "P", "In", "In", "In", "In", "In", "In", "P", "P", "P", "P", "P", "P", "In", "In", "In", "In", "In", "In", "P", "P", "P", "P", "P", "P", "In", "In", "In", "In", "In", "In", "P", "P", "P", "Rh", "P", "P", "Rh", "Rh", "Rh", "P", "Rh", "P", "Rh", "Rh", "Rh", "Rh", "Rh", "P", "Rh", "Si", "Si", "Si", "Si", "Si", "Rh", "Rh", "Rh", "Rh", "Rh", "Rh", "Rh", "Rh", "Rh", "Si", "Si", "Si", "Si", "Si", "Rh", "Rh", "Rh", "Rh", "Rh", "Rh", "Rh", "Rh", "Rh", "Rh", "Si", "Si", "Si", "Si", "Si", "Rh", "Rh", "Rh", "Rh", "Rh", "Rh", "Rh", "Rh", "Rh", "Rh", "Si", "Si", "Si", "Si", "Si", "Rh", "Rh", "Rh", "Rh", "Rh", "Rh", "Rh", "Rh", "Rh", "Rh", "Si", "Si", "Si", "Si", "Si", "Rh", "Rh", "Rh", "Rh", "Rh", "Rh", "Rh", "Rh", "Rh", "Rh", "Si", "Si", "Si", "Si", "Si", "Rh", "Rh", "Rh", "Rh", "Rh", "Rh", "Rh", "Rh", "Rh", "Rh", "Si", "Si", "Si", "Si", "Si", "Rh", "Rh", "Rh", "Rh", "Rh"], "cartesian_positions_angstrom": [[-4.707, 10.52, -15.979], [-7.963, 8.624, -15.888], [-2.009, 5.444, -15.553], [-1.448, 12.254, -15.991], [-6.067, 12.943, -15.761], [1.128, 6.779, -15.668], [-2.593, 14.85, -15.709], [-0.322, 10.113, -15.789], [-3.377, 8.241, -15.65], [-1.069, 3.179, -15.564], [1.89, 9.469, -15.387], [-3.916, 13.032, -14.796], [-4.586, 6.159, -14.844], [-5.025, 15.251, -14.63], [-7.135, 11.056, -14.592], [-2.206, 10.242, -14.306], [-5.688, 8.663, -14.123], [-0.401, 6.355, -14.066], [-2.513, 4.32, -13.55], [-4.792, 10.895, -13.691], [-2.47, 7.428, -13.552], [-7.856, 8.919, -13.569], [-1.451, 12.517, -13.639], [1.976, 5.233, -13.375], [-1.174, 2.4, -13.087], [-2.599, 14.701, -12.919], [1.523, 8.982, -13.266], [3.162, 7.652, -12.402], [-4.697, 7.392, -12.56], [0.858, 3.333, -12.364], [-1.614, 9.237, -12.405], [-3.319, 12.053, -12.282], [0.149, 10.655, -12.534], [-4.076, 5.314, -12.206], [-0.679, 5.039, -12.199], [0.052, 7.69, -12.228], [-3.903, 9.412, -12.096], [-4.536, 13.841, -11.841], [-5.868, 10.488, -10.543], [1.83, 10.573, -10.476], [-2.256, 6.275, -10.349], [-1.787, 14.542, -10.284], [1.498, 6.207, -10.383], [-2.312, 10.506, -10.135], [-6.289, 8.393, -8.971], [2.051, 8.398, -9.013], [-6.28, 12.506, -8.91], [-2.051, 4.166, -8.825], [-2.078, 12.568, -8.709], [-2.121, 8.327, -8.793], [-0.041, 0.004, -7.49], [0.033, 4.093, -7.361], [0.033, 8.325, -7.4], [0.064, 12.506, -7.308], [-4.256, 8.37, -7.381], [-4.252, 12.596, -7.349], [-0.0, 2.026, -5.898], [0.013, 6.228, -5.919], [0.004, 10.397, -5.89], [-4.18, 6.282, -5.894], [-4.191, 10.466, -5.911], [-4.182, 14.674, -5.907], [-6.262, 6.262, -4.428], [-6.262, 10.436, -4.428], [2.087, 6.262, -4.428], [-2.087, 2.087, -4.428], [-2.087, 6.262, -4.428], [-2.087, 10.436, -4.428], [-6.262, 8.349, -2.952], [2.087, 4.174, -2.952], [2.087, 8.349, -2.952], [-2.087, 4.174, -2.952], [-2.087, 8.349, -2.952], [-2.087, 12.524, -2.952], [0.0, 12.524, -1.476], [-4.174, 8.349, -1.476], [-4.174, 12.524, -1.476], [0.0, 0.0, -1.476], [0.0, 4.174, -1.476], [0.0, 8.349, -1.476], [-4.174, 6.262, 0.0], [-4.174, 10.436, 0.0], [-4.174, 14.611, 0.0], [0.0, 2.087, 0.0], [0.0, 6.262, 0.0], [0.0, 10.436, 0.0], [-2.087, 2.087, 1.476], [-2.087, 6.262, 1.476], [-2.087, 10.436, 1.476], [-2.087, 14.611, 1.476], [-6.262, 10.436, 1.476], [2.087, 6.262, 1.476], [-2.087, 4.174, 2.952], [-2.087, 8.349, 2.952], [-2.087, 12.524, 2.952], [-6.262, 8.349, 2.952], [2.087, 4.174, 2.952], [2.087, 8.349, 2.952], [0.0, 0.0, 4.428], [0.0, 4.174, 4.428], [0.0, 8.349, 4.428], [-4.174, 4.174, 4.428], [-4.174, 8.349, 4.428], [-4.174, 12.524, 4.428], [-0.017, 2.078, 5.885], [0.037, 6.27, 5.891], [0.018, 10.438, 5.913], [-4.224, 6.271, 5.899], [-4.204, 10.426, 5.915], [-4.186, 14.606, 5.886], [-2.142, 14.677, 7.393], [-6.315, 10.356, 7.386], [2.118, 6.198, 7.4], [-2.07, 2.1, 7.405], [-2.095, 6.333, 7.277], [-2.086, 10.401, 7.348], [-1.987, 4.305, 8.767], [-2.218, 12.527, 8.78], [2.234, 8.314, 8.82], [1.978, 4.08, 8.873], [-2.059, 8.329, 8.881], [-6.238, 8.341, 8.98], [-4.193, 4.183, 9.98], [0.129, 8.077, 10.221], [-4.265, 12.083, 10.312], [-4.086, 8.56, 10.469], [0.018, 0.208, 10.556], [-0.0, 4.478, 10.515], [0.737, 10.488, 11.352], [-5.294, 14.191, 11.664], [-1.26, 2.35, 11.794], [-4.305, 10.344, 12.349], [-6.561, 10.63, 12.484], [-1.502, 6.754, 12.492], [0.867, 6.408, 12.422], [-6.177, 8.225, 12.521], [-2.905, 13.718, 12.549], [-2.461, 11.491, 12.69], [-0.32, 12.155, 12.625], [-4.96, 6.178, 12.727], [-0.389, 9.013, 12.792], [-1.386, 4.499, 12.894], [3.561, 7.565, 13.006], [-3.345, 7.89, 13.171], [-5.769, 12.69, 13.345], [1.598, 8.418, 13.743], [-1.167, 1.842, 14.057], [-2.96, 3.283, 14.458], [0.462, 4.822, 14.407], [-4.138, 14.261, 14.517], [-1.963, 9.471, 14.553], [-5.471, 7.968, 14.671], [-6.568, 10.226, 14.683], [-0.923, 7.098, 14.69], [-4.127, 5.52, 14.767], [-3.261, 12.034, 14.747], [1.896, 6.565, 15.188], [-0.753, 11.194, 15.601], [-7.537, 7.815, 15.723], [-4.004, 9.454, 15.641], [-1.515, 4.562, 15.748], [-5.116, 11.497, 16.155], [-1.775, 13.251, 16.209], [-2.613, 6.592, 16.259], [0.733, 8.319, 16.297], [-0.09, 1.614, 16.194], [-4.222, 13.772, 16.765], [1.736, 10.431, 16.612], [-4.993, 7.123, 16.788], [1.031, 3.938, 16.551], [-1.591, 8.812, 16.782], [2.895, 7.974, 17.565], [-3.721, 4.634, 17.526], [-6.221, 9.62, 17.519], [-0.256, 6.362, 17.472], [-2.893, 11.282, 17.515], [1.981, 5.802, 18.074], [-0.564, 10.872, 18.081], [-7.257, 7.481, 18.113], [-1.374, 4.21, 18.116], [-3.904, 9.156, 18.12], [0.496, 8.789, 18.581], [-2.017, 13.7, 18.525], [-0.334, 2.092, 18.468], [-2.788, 7.043, 18.548], [-5.344, 12.011, 18.532], [-4.469, 14.462, 19.505], [-2.792, 2.839, 19.49], [-5.295, 7.777, 19.511], [0.547, 4.494, 19.475], [-1.972, 9.505, 19.509], [2.473, 9.048, 19.84], [-4.226, 5.646, 19.843], [-6.762, 10.673, 19.845], [-0.866, 7.353, 19.87], [-3.406, 12.314, 19.857], [1.434, 6.882, 20.418], [-1.072, 11.887, 20.449], [-7.757, 8.544, 20.414], [-1.898, 5.211, 20.447], [-4.431, 10.194, 20.447], [0.167, 9.395, 21.32], [-2.336, 14.394, 21.297], [-0.657, 2.692, 21.288], [-3.15, 7.747, 21.314], [-5.682, 12.721, 21.302], [-4.681, 14.847, 21.884], [-2.974, 3.183, 21.877], [-5.453, 8.164, 21.906], [0.334, 4.83, 21.863], [-2.13, 9.87, 21.902], [2.611, 8.621, 22.219], [-4.03, 5.341, 22.229], [-6.529, 10.294, 22.218], [-0.724, 6.965, 22.248], [-3.204, 11.983, 22.233], [1.706, 6.202, 23.234], [-0.727, 11.29, 23.225], [-7.427, 7.889, 23.205], [-1.6, 4.552, 23.236], [-4.077, 9.589, 23.268], [0.674, 8.324, 23.61], [-1.809, 13.399, 23.568], [-0.155, 1.667, 23.521], [-2.632, 6.682, 23.656], [-5.156, 11.698, 23.596], [-4.163, 13.816, 24.129], [1.706, 10.465, 24.22], [-4.946, 7.149, 24.166], [0.864, 3.767, 24.191], [-1.602, 8.858, 24.15], [2.926, 7.953, 24.963], [-3.681, 4.562, 25.222], [-6.207, 9.671, 24.977], [-0.432, 6.188, 25.154], [-2.743, 11.291, 25.127], [1.953, 5.749, 25.565], [-0.472, 10.719, 25.516], [-7.298, 7.559, 25.574], [-1.38, 3.992, 25.55], [-3.899, 9.341, 25.709], [0.462, 8.584, 26.035], [-2.071, 13.813, 25.932], [-0.318, 1.928, 25.996], [-2.857, 7.285, 25.99], [-5.224, 12.039, 26.02]]}}], "notes_on_the_results": {"notes": ["in cell 1 the two interfaces together are rich in the semiconductor's anions, as the search could choose among a face's endings and add atoms; a real contact with fewer to draw on could have another barrier", "in its cell the two crystals have mixed, so the interface isn't abrupt: the barrier there is that of the mixed layer found, and not of the contact's own crystal and face, and the interface energy includes the heat of that reaction, as far as this thin cell and short search let it go", "the search could add or remove atoms at the chemical potentials given, as if from a reservoir, and the interface energy includes what that gained; had the two crystals been their only source, with pure elements left over, the same cells would give 1.19 J/m², or less if those elements reacted in turn"]}, "run_times": ["structure search with the learned potential PET-MAD (246 atoms): 1,599 s on 16 vCPUs (AMD EPYC).", "r²SCAN relaxation in our DFT code (246 atoms): 664 s on 60 vCPUs (AMD EPYC).", "r²SCAN single point in our DFT code (246 atoms): 507 s on 60 vCPUs (AMD EPYC)."]}